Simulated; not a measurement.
{"formula": "K2Zr(AsO4)2", "space_group": "P-3", "property": "refractive index and optical absorption", "method": {"name": "r²SCAN by independent particles, moved to HSE06's gap, without excitons, local fields, phonons or spin–orbit coupling", "program": "dft", "known_error": "In our tests on 54 crystals with direct gaps over 1.2 eV, it missed the refractive index measured below the gap by 3% on average, while Abbe numbers were about a quarter too high, and absorption near the edge was often only half the measured."}, "notes": ["The onsets share the error of HSE06's gap. In our tests on 19 crystals other than halides to which it gave over 6 eV, HSE06 missed the measured gap, mostly an edge of absorption, by 0.65 eV on average, and was usually too narrow.", "The remaining notes are on the crystal's structure and ground state.", "The gap in r²SCAN is typically 20 to 30% too narrow, by our tests."], "values": {"refractive_index_at_long_wavelengths": 1.64, "electronic_permittivity": 2.7, "refractive_index_at_589_nm": 1.66, "birefringence_at_long_wavelengths": 0.004, "birefringence_at_589_nm": 0.004, "abbe_number": 46, "onset_of_direct_absorption_at_1_per_μm_eV": 6.25, "onset_above_band_gap_eV": 0.05, "onset_of_direct_absorption_at_10_per_μm_eV": 6.67, "direct_absorption_at_589_nm_per_μm": 0, "efficiency_of_an_ideal_solar_cell_0.5_μm_thick_by_direct_absorption_percent": 0.0}, "structure": {"cell": {"a": 5.281, "c": 9.32}, "sites": [["K", "2d", "1/3", "2/3", 0.3518], ["Zr", "1a", 0, 0, 0], ["As", "2d", "1/3", "2/3", 0.8084], ["O", "2d", "1/3", "2/3", 0.6304], ["O", "6g", 0.0546, 0.3447, 0.8687]], "relaxed_in": "r²SCAN", "starting_structure": "a calculated one, made by putting other elements into a structure from the Materials Project or the Crystallography Open Database and relaxing it with the learned potential PET-OMat"}, "ground_state": {"method": "r²SCAN", "program": "dft", "energy_above_hull_meV_per_atom": 0, "magnetic_order": "none"}, "notes_on_the_results": {"notes": ["Every transition is moved up by 1.15 eV, which makes the least direct gap 6.24 eV, as in HSE06. The band gap in HSE06 is 6.20 eV, and without phonons nothing is absorbed between the two.", "The transition across r²SCAN's least direct gap, at L, is weak: its Kane energy 2|p|²/m is 0.10 eV, as a mean over polarisations (0.01 across c and 0.29 along c). The first transition at that point whose mean Kane energy is 1 eV or more lies 1.02 eV higher.", "The polarisations' onsets lie close together: their spread, from where one reaches 1 per μm to where all do, is 0.02 eV.", "Up to 13 eV, the mean ε₂, smoothed by 0.1 eV, has peaks of 3.2 at 7.3 eV, 2.9 at 7.7 eV and 3.5 at 10.4 eV."]}, "run_times": {"this_property": ["HSE06 single point with band energies (13 atoms, 32 k-points, bands at 2 k-points): 9 s on 16 vCPUs (AMD EPYC).", "r²SCAN single point with independent-particle optics (13 atoms, 75 k-points, 105 bands, k·p interpolation between the k-points): 47 s on 4 vCPUs (Intel Xeon).", "r²SCAN single point with independent-particle optics (13 atoms, 75 k-points, 1 k-point for the optics, 33 empty bands): 15 s on 4 vCPUs (Intel Xeon).", "Together these used 6.5 vCPU-minutes."]}}